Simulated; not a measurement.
{"formula": "TlAgTe", "space_group": "Pnma", "property": "point defect", "of": {"defect": "Sr on Ag's site"}, "method": {"name": "r²SCAN+rVV10 supercell at one k-point, searched from several starting structures in PBEsol, corrected for its size, and set against HSE06's band edges", "program": "VASP 6.6.1, with our DFT code for the band edges and the permittivity, and pydefect 0.10.1 for the correction"}, "notes": ["Charges from +1 to −1 were calculated, in a supercell of 48 atoms whose images lie 11.7 Å apart. There, at one mean-value k-point, away from Γ, VASP relaxed ten defect structures with PBEsol, and then, with r²SCAN+rVV10, the best at each charge that the defect held. A relaxation stops, often at its first step in the second functional, once it is predicted to gain under 4 meV more in the first or 8 meV in the second, and that gain is counted. One that runs out of steps may have up to 50 meV left. The size correction (after Kumagai and Oba) uses a static permittivity of 30 to 44 by axis.", "Only the nearest neighbours are listed, so longer bonds may be left out.", "The remaining notes are on the crystal's structure and ground state.", "r²SCAN+rVV10 puts Cu's and Ag's filled d levels too high, so such a compound's gap is typically 0.6 to 1.1 eV too narrow, and can close.", "With spin–orbit coupling a gap in r²SCAN+rVV10 is usually too narrow, so it needn't be nearer the real one than the gap without."], "caution": "Some of these results are doubtful; see the notes after them.", "structure": {"cell": {"a": 8.696, "b": 4.885, "c": 7.823}, "sites": [["Tl", "4c", 0.0144, 0.25, 0.1761], ["Ag", "4c", 0.335, 0.25, 0.916], ["Te", "4c", 0.1842, 0.25, 0.6013]], "relaxed_in": "r²SCAN+rVV10", "starting_structure": "a measured one from the Crystallography Open Database"}, "values": {"host_band_gap_eV": 1.08, "stable_charges": [1, 0], "transition_levels": [{"charges": "+1/0", "above_valence_band_eV": 1.08, "below_conduction_band_eV": 0.0, "kind": "shallow donor"}], "formation_energy_with_fermi_level_at_valence_band_top_eV": {"+1": 0.95, "0": 2.03}, "formation_energy_with_fermi_level_in_mid_gap_eV": 1.49, "growth_for_these_energies": {"favours_the_defect": "most", "chemical_potentials_from_elements_at_0_K_eV": {"Sr": -3.66, "Ag": 0.0}, "in_equilibrium_with": ["elemental Ag", "solid Tl₃AgTe₂ from the Materials Project", "solid SrTe from the Materials Project"]}}, "ground_state": {"method": "r²SCAN+rVV10", "program": "our DFT code", "energy_above_hull_meV_per_atom": 0, "magnetic_order": "none"}, "repeats": [{"of": "the study of a defect", "report": ["With r²SCAN+rVV10, our DFT code recomputed the charge states that are stable or nearly so, on VASP's structures, with its own PAW files and elemental energies. The conditions of growth, the permittivity and HSE06's shift of the band edges weren't recomputed. Our DFT code's orbitals weren't examined, so VASP's runs decide which states count, and which of them move with a band edge. VASP's values are in brackets. Counting from the valence-band top, it has (+1/0) shallow, under 0.01 eV from the conduction-band bottom by a hydrogen-like model (shallow, under 0.01 eV from the conduction-band bottom by a hydrogen-like model). The defect's formation energy in mid-gap is 1.45 eV (1.49 eV). A shallow level comes from our DFT code's own mass, but the search for a deeper state wasn't repeated.", "VASP finds no acceptor level, and the states that our DFT code repeated give none. A shallow level is a hydrogen-like estimate from our DFT code's own mass, and the search for a deeper state wasn't repeated."], "run_times": {"this_calculation": ["Our DFT code, r²SCAN+rVV10 single point, 2 runs (48 atoms, 1 k-point): 48 s and 71 s (charged cell) on 4 vCPUs (Intel Xeon).", "pydefect, finite-size charge corrections: 2 s on 4 vCPUs (AMD EPYC).", "Our DFT code, r²SCAN+rVV10 single point with band energies (12 atoms, 72 k-points, bands at 4 k-points): 29 s on 4 vCPUs (Intel Xeon).", "Our DFT code, r²SCAN+rVV10 single point with band energies (12 atoms, 72 k-points, bands at 26 k-points): 12 s on 16 vCPUs (Intel Xeon).", "Together these used 13 vCPU-minutes."]}}], "notes_on_the_results": {"notes": ["Aligned by the mean electrostatic potential, HSE06's valence-band top lies 0.23 eV below r²SCAN+rVV10's, and its conduction-band bottom 0.03 eV above r²SCAN+rVV10's, whose gap is 0.83 eV with the supercell's settings. These values leave out spin–orbit coupling, which narrows the ground state's gap by 0.25 eV. Unless it is said below, a deep level stays put while those edges move, so its depth changes by that edge's shift.", "The level (+1/0) is shallow: no deeper state of its electron was found by a search that began in PBEsol, and a hydrogen-like model with a calculated band mass of 0.27 free-electron masses binds it by under 0.01 eV.", "At a charge of +1, it has 4 Te at 3.06 to 3.13 Å, 4 Tl at 3.51 to 3.72 Å and 1 Ag at 3.57 Å, where Ag had 4 Te at 2.79 to 3.04 Å and 4 Tl at 3.35 to 3.55 Å.", "At a charge of −1 the extra electrons spread widely from each of the search's usual starting structures that settled in PBEsol, whose conduction band lies too low. So four distorted starting structures were relaxed again at a k-point where that band lies 0.21 eV higher. None gave a settled structure with those electrons localised in the gap. A DX centre isn't ruled out."], "on_the_method": {"known_error": "Twenty donors' levels were 0.15 eV from measured ones on average, but the seven deeper than 0.1 eV were 0.4 off and the worst 1.4; formation energies were 0.5 eV off for Schottky and Frenkel pairs, nearly all in halides, and a like calculation of neutral oxygen vacancies was 0.8 eV off."}}, "run_times": {"this_property": ["Our DFT code, r²SCAN single point, 2 runs (12 atoms): 9 s (45 k-points) and 13 s (128 k-points) on 4 vCPUs (Intel Xeon 6975P-C).", "Our DFT code, r²SCAN single point with band energies, 5 runs (12 atoms, 72 k-points): from 12 s (bands at 10 k-points) to 38 s (bands at 87 k-points) on 4 vCPUs, summing to 1.9 min.", "Our DFT code, HSE06 single point with band energies (12 atoms, 54 k-points, bands at 8 k-points): 5.2 min on 16 vCPUs (AMD EPYC).", "Our DFT code, HSE06 single point (12 atoms, 54 k-points): 2.1 min on 16 vCPUs (AMD EPYC).", "Our DFT code, r²SCAN single point with band energies (12 atoms, 72 k-points, bands at 4 k-points): 17 s on 4 vCPUs (AMD EPYC).", "Our DFT code, r²SCAN DFPT Γ-point phonons, permittivity and Born charges with their ground state (12 atoms, 72 k-points, 270-point k-mesh for the density and further k-points of its own for the field's response): 3.3 min on 16 vCPUs (AMD EPYC).", "pydefect, finite-size charge corrections, 9 runs: 2 to 3 s each on 4 vCPUs (AMD EPYC), summing to 20 s.", "Its runs, timed or not, include those on the perfect crystal, and any on an element, but not those behind its hull of competing phases."]}}